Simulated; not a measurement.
{"material": "amorphous Ge₄₀In₁₄Se₄₆", "nominal_atomic_percent": {"Ge": 40.0, "In": 14.0, "Se": 46.0}, "how_its_cells_were_made": "A learned potential (a NEP) cooled 6 melts of about 100 atoms (starting temperature 1200 K) at 0.7 K/ps, under 0.3 GPa, and another, PET-MAD, annealed them. VASP, in r²SCAN+rVV10 without spin, then relaxed each glass's atoms and volume at 0 K. The melts were cooled under a load, which was chosen to bring six trial glasses near their measured densities. So fast a quench leaves more disorder than a real glass has, and the composition may really crystallise or unmix.", "cell": "Number 4 of 6. One cell's values scatter about the glass's.", "atoms_in_the_cell": {"Ge": 40, "In": 14, "Se": 46}, "structure": {"method": "A learned potential's quench, last relaxed in r²SCAN+rVV10 by our DFT code.", "cubic_cell_side_angstrom": 13.744, "positions_angstrom": {"Ge": [[1.35, 5.58, 12.17], [3.31, 5.25, 4.13], [5.46, 5.85, 12.48], [13.68, 6.98, 10.53], [6.54, 4.9, 5.93], [11.96, 2.61, 3.14], [2.07, 1.49, 12.9], [10.38, 10.69, 3.24], [4.92, 5.2, 9.91], [0.61, 10.87, 8.08], [1.74, 1.87, 4.54], [6.5, 5.97, 8.19], [0.89, 4.5, 3.97], [13.52, 13.38, 1.65], [11.69, 8.2, 11.48], [0.8, 0.7, 8.59], [12.49, 10.29, 9.65], [7.86, 10.13, 3.41], [4.45, 12.48, 12.52], [13.39, 0.82, 13.29], [11.19, 12.54, 1.77], [11.93, 13.33, 11.7], [5.34, 2.74, 10.3], [12.2, 2.98, 13.34], [10.47, 12.61, 6.45], [7.71, 9.92, 12.89], [0.26, 4.5, 0.44], [7.96, 4.33, 1.54], [12.91, 3.21, 10.95], [7.74, 2.31, 9.97], [1.66, 11.85, 1.8], [2.74, 11.42, 9.1], [9.93, 8.13, 9.65], [2.95, 13.19, 5.43], [6.5, 6.57, 4.08], [2.76, 13.38, 10.71], [4.85, 2.13, 3.51], [8.83, 6.01, 8.97], [8.32, 0.22, 3.37], [6.12, 6.18, 1.55]], "In": [[13.69, 7.34, 7.91], [8.55, 3.23, 6.04], [5.2, 11.37, 2.69], [3.97, 8.48, 1.51], [8.76, 10.39, 8.84], [10.19, 7.26, 1.31], [12.4, 3.6, 7.17], [10.99, 7.5, 4.94], [3.41, 7.89, 7.69], [12.65, 9.96, 13.29], [9.49, 3.13, 13.34], [6.3, 13.01, 7.54], [5.58, 9.35, 10.36], [6.47, 0.36, 12.98]], "Se": [[7.16, 7.69, 11.61], [1.64, 3.34, 11.05], [11.73, 10.85, 5.17], [10.22, 1.06, 1.88], [12.21, 1.68, 9.2], [1.31, 9.08, 6.48], [5.43, 13.67, 4.87], [13.42, 0.59, 3.88], [4.39, 0.88, 9.11], [5.18, 10.21, 13.07], [13.41, 5.68, 5.8], [9.83, 5.17, 2.85], [11.3, 8.48, 7.66], [0.11, 12.83, 6.84], [4.17, 7.39, 4.73], [0.14, 6.06, 2.22], [10.62, 11.82, 13.3], [2.27, 11.26, 4.02], [11.89, 9.05, 2.16], [4.28, 4.62, 2.03], [6.01, 8.33, 7.83], [10.05, 5.19, 7.07], [6.75, 11.68, 9.99], [2.99, 9.23, 10.09], [10.85, 12.02, 8.97], [7.36, 2.57, 3.27], [8.34, 1.22, 7.91], [5.18, 2.7, 12.68], [1.17, 2.51, 6.89], [4.49, 3.63, 5.66], [8.03, 8.2, 4.95], [0.07, 11.69, 11.39], [8.73, 0.94, 11.71], [10.81, 6.28, 12.8], [4.05, 11.49, 7.05], [10.92, 2.17, 5.39], [1.73, 2.84, 1.26], [12.33, 5.12, 9.67], [8.16, 11.34, 6.43], [7.35, 12.86, 1.41], [7.93, 8.68, 1.34], [1.48, 9.8, 0.67], [2.91, 5.49, 8.59], [9.02, 4.22, 10.6], [3.49, 13.24, 0.97], [3.22, 6.95, 12.76]]}}, "density": {"method": "The volume that VASP's r²SCAN+rVV10 gave after the learned potential's quench.", "known_error": "It was about 4% under the measured density in 32 chalcogenide glasses and films.", "g_per_cm3": 5.21}, "thermal_conductivity": {"method": "Calculated by the harmonic theory of Allen and Feldman, in r²SCAN+rVV10 without spin, by our plane-wave PAW DFT code. That relaxed the cell's atoms again at its volume, to 0.003 eV/Å, and found its force constants by perturbation theory, at 300 eV and Γ. They were interpolated to 4×4×4 wavevectors. The long-ranged forces of the Born charges are left out in this cell, where the filled and empty levels at that k-point, which may be a defect's, lie within 0.5 eV, and the levels there are smeared by 0.05 eV. A mode's diffusivity sums its couplings to the others by the heat flux, and we gave that sum's delta function a Gaussian's standard deviation of 0.41 meV, which is four spacings of the lower half of the modes. The modes have Bose–Einstein statistics, and the structure is frozen at every temperature. Anharmonicity, the long free paths of sound waves, any electrons' heat and a film's interfaces are left out.", "known_error": "It usually reads low, and it failed its check on changes. For about 35 chalcogenide glasses and films at room temperature, it gave a median of about 0.75 of the measured value, and 0.6 to 1.15 for eight in ten. Most bulk selenides read about 0.7, as did Ge₂Sb₂Te₅, the best-measured film, while one laboratory's films and two Te-rich glasses mostly read high. It followed the changes among bulk Ge–Ga–Se glasses, but among like tellurides it did worse than assuming none. Other temperatures are unchecked, and many such glasses soften or crystallise below 600 K.", "at_300_k_w_per_m_k": 0.224, "along_x_y_and_z_at_300_k_w_per_m_k": [0.213, 0.226, 0.232], "by_temperature_w_per_m_k": {"100 K": 0.198, "150 K": 0.213, "200 K": 0.219, "250 K": 0.222, "300 K": 0.224, "400 K": 0.225, "500 K": 0.226, "600 K": 0.227}}, "run_times": ["r²SCAN+rVV10 relaxation, perturbation theory and Allen–Feldman sums in our DFT code (100 atoms): 823 s on 16 vCPUs (AMD EPYC)."]}